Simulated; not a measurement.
{"formula": "Ag2Au3Ga2", "space_group": "C2/m", "property": "electric field gradients and quadrupole couplings", "method": {"name": "r²SCAN", "program": "dft", "known_error": "These runs use's own PAW data, which differ from the ground state's."}, "notes": ["The gradients are for atoms at rest. Vzz is the tensor's principal value of largest size. A coupling is the size of eQVzz/h, for the isotope's tabulated quadrupole moment Q (Stone, IAEA, INDC(NDS)-0833, 2021). A site's number counts its element's sites in the structure's order.", "Spin–orbit coupling is left out, which can move the gradients at and beside Au. In our tests it moved some heavy elements' by next to nothing, and Bi's in Bi₂Se₃ by over half."], "caution": "Some of these results are doubtful; see the notes after them.", "values": {"sites": {"Ag": {"Vzz_1e21_V_per_m2": 2.81, "asymmetry": 0.22}, "Au1": {"Vzz_1e21_V_per_m2": -14.3, "asymmetry": 0.28, "Vzz_axis": "at 49° to its shortest bond (to Ga)", "isotope": "197Au", "quadrupole_coupling_size_MHz": 189, "highest_NQR_line_MHz": 95.5}, "Au2": {"Vzz_1e21_V_per_m2": -13.3, "asymmetry": 0.72, "Vzz_axis": "at 62° to its shortest bond (to Ga)", "isotope": "197Au", "quadrupole_coupling_size_MHz": 175, "highest_NQR_line_MHz": 94.9}, "Ga": {"Vzz_1e21_V_per_m2": -5.33, "asymmetry": 0.46, "isotope": "69Ga", "quadrupole_coupling_size_MHz": 22.0, "highest_NQR_line_MHz": 11.4}}}, "structure": {"cell": {"a": 12.395, "b": 3.106, "c": 7.19, "beta": 118.27}, "sites": [["Ag", "4i", 0.3567, 0, 0.1735], ["Au", "2a", 0, 0, 0], ["Au", "4i", 0.0945, 0, 0.4452], ["Ga", "4i", 0.3128, 0, 0.7516]], "relaxed_in": "r²SCAN", "starting_structure": "a calculated one from the Alexandria database"}, "ground_state": {"method": "r²SCAN", "program": "dft", "energy_above_hull_meV_per_atom": 50, "magnetic_order": "none"}, "notes_on_the_results": {"notes": ["By Löwdin's projections in the DFT code, Au1's d orbitals hold 9.66 electrons, and dxy + dx²−y² − (dxz + dyz)/2 − dz² is +0.03, with z along the axis of Vzz; Au2's d orbitals hold 9.68 electrons, and dxy + dx²−y² − (dxz + dyz)/2 − dz² is +0.02, with z along the axis of Vzz. These counts move charge from anions to cations, so they compare only between sites with like neighbours, and to about 0.03 electron. A positive imbalance makes Vzz more positive, but uneven p orbitals, which aren't counted, often outweigh it.", "The gradient at Au1 and Au2 is less sure than the known error says. Those of linear gold(I) were 11 to 38% too small, and those of square-planar gold(III) up to 1.9 mm/s off, most of all where the measured one is near zero.", "At Ag and Ga, a coarser mesh of k-points may change the gradient by up to a quarter, or by 0.04 × 10²¹ V/m² where it is small."]}, "run_times": {"this_property": ["r²SCAN single point with electric field gradients (7 atoms, 3,456 k-points): 69 s on 16 vCPUs (Intel Xeon).", "r²SCAN single point with electric field gradients on a coarser k-mesh as a check (7 atoms, 1,600 k-points): 47 s on 4 vCPUs (Intel Xeon).", "r²SCAN single point (7 atoms, 756 k-points): 15 s on 16 vCPUs (AMD EPYC).", "Together these used 26 vCPU-minutes."]}}